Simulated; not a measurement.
{"material": "Ta₃Au on BP(110)", "family": "metallic compounds on III–V and II–VI semiconductors", "design": {"semiconductor": "BP", "face": "(110)", "contact": "Ta3Au"}, "name": "Ta₃Au on BP(110)", "semiconductor": "BP", "semiconductor_face": "(110)", "contact": "Ta3Au", "contact_structure": "relaxed from COD 1510309", "contact_space_group": "Pm-3n", "spin": "none, so any magnetic order is left out", "terminating_element": null, "segregated_element": null, "method": "Periodic cells of alternating semiconductor and contact, each with two interfaces and its own orientation of the contact, which takes the strain. The learned potential PET-MAD chose each cell's endings and arrangement. Our DFT code then relaxed all but the semiconductor's middle in r²SCAN (PAW, 480 eV). A barrier joins r²SCAN's Fermi level to the bulk's HSE06 band edges through the electrostatic potential in that middle, with spin–orbit coupling in the valence edge. It and the interface energy are means of the cell's two interfaces. The interface energy is against the bulk semiconductor and the strained contact, whose strain energy is the learned potential's, at the chemical potentials given, which are in the middle of any range that is left free, and against the pure element for any added atoms. That with no reservoir has each cell at the potentials that favour it least, of those that the two crystals allow. A relaxation has settled once its forces are under 0.12 eV/Å and the next step promises under 0.03 eV, or once they are under 0.35 eV/Å and two steps have gained under 0.03 eV.", "check_against_measurements": {"summary": "This method failed its comparison with measurements on such contacts. Against 47 published barriers of cleanly laid contacts on III–V crystals, nearly all pure metals and two on an antimony-covered face, it was 0.30 eV off (root mean square), and 0.19 eV too low on average. The difference between two contacts on one crystal was 0.22 eV off, which is worse than the 0.17 eV of predicting none, though the difference between two semiconductors under one metal did beat that. These compounds, the ordered alloys and interface energies are unchecked. So these values are this method's, and aren't known to be a real contact's.", "properties": {}}, "notes": ["with one cell, the barrier is that of the arrangement found, and another search could give a different one", "every interface is clean and at 0 K; the search lets the outer 3 to 4 Å of each crystal mix, which for a reactive metal can take up most or all of the contact, as that may be only 11 Å thick", "the search is short and can miss the lowest arrangement, and the barriers have no image lowering or band bending", "the k-mesh is shifted to leave out the zone's centre, so states at a band's very edge aren't sampled; a negative barrier means that the Fermi level lies in the band, and its size is rough", "VASP supplied the band edges' small steps from the k-mesh to the true extrema, and the spin–orbit shift"], "caution": "Some of these results are doubtful; see the notes after them.", "electron_barrier_eV": 1.04, "hole_barrier_eV": 0.9, "hse06_band_gap_eV": 1.95, "interface_energy_J_per_m2": 0.68, "interface_energy_with_no_reservoir_J_per_m2": 1.06, "values_are": "means over the cells", "cells_without_a_result": 0, "barrier_standard_error_eV": 0.14, "barrier_standard_error_is": "from the 0.14 eV by which such a contact's cells usually scatter", "chemical_potentials_against_the_elements_eV": {"B": -0.48, "P": -0.48, "Ta": -0.04, "Au": -0.12}, "cells": [{"contact_face": "(110)", "contact_strains_percent": [6.5, 6.5], "area_angstrom2": 43.6, "formula": "Au7B37P41Ta24", "electron_barrier_eV": 1.04, "hole_barrier_eV": 0.9, "interface_energy_J_per_m2": 0.68, "k_mesh": [6, 4, 1], "largest_force_eV_per_angstrom": 0.209, "relaxation_settled": true, "thickest_mixed_layer_angstrom": 0.0, "contact_atoms": 31, "contact_atoms_over_3.6_angstrom_from_the_semiconductors": 18, "structure_from_the_learned_potential": {"lattice_angstrom": [[3.205, 4.532, 0.0], [-6.409, 4.532, 0.0], [-0.16, 2.773, 34.406]], "species": ["Au", "Au", "Ta", "Ta", "Ta", "Ta", "Ta", "Ta", "Au", "P", "P", "B", "B", "B", "P", "P", "P", "B", "P", "B", "B", "P", "P", "B", "B", "P", "B", "P", "B", "P", "B", "P", "B", "P", "B", "P", "B", "P", "B", "P", "B", "P", "B", "P", "B", "P", "B", "P", "B", "P", "B", "P", "B", "P", "B", "P", "B", "P", "B", "P", "B", "P", "B", "P", "B", "P", "B", "P", "B", "P", "B", "P", "B", "P", "P", "B", "P", "B", "B", "P", "B", "P", "P", "B", "P", "P", "P", "Ta", "Ta", "Ta", "Ta", "Ta", "Ta", "Au", "Au", "Ta", "Ta", "Ta", "Ta", "Ta", "Ta", "Au", "Au", "Ta", "Ta", "Ta", "Ta", "Ta", "Ta"], "cartesian_positions_angstrom": [[-3.766, 3.222, -13.962], [1.039, 3.134, -13.873], [-6.103, 4.64, -13.164], [-3.071, 6.046, -12.738], [0.214, 5.537, -12.332], [-1.377, 3.237, -12.278], [-4.235, 3.397, -11.117], [2.024, 3.656, -10.967], [-5.389, 5.766, -10.815], [-1.727, 5.518, -10.592], [-1.38, 1.525, -10.455], [-0.249, 4.288, -10.454], [-1.626, 6.709, -8.845], [1.579, 2.33, -8.808], [-3.173, 7.901, -8.818], [-3.221, 3.344, -8.814], [0.002, 3.45, -8.739], [-1.592, 2.295, -8.704], [-4.805, 5.678, -7.263], [-3.232, 4.523, -7.235], [-6.389, 4.534, -7.219], [-1.612, 5.634, -7.223], [-1.579, 1.128, -7.179], [0.014, 4.573, -7.172], [-1.608, 6.795, -5.622], [-3.211, 3.399, -5.617], [1.608, 2.265, -5.622], [-3.197, 7.932, -5.614], [-1.595, 2.273, -5.596], [0.006, 3.401, -5.601], [-3.205, 4.532, -4.006], [-1.602, 5.665, -4.006], [0.0, 0.0, -4.006], [-4.807, 5.665, -4.006], [0.0, 4.532, -4.006], [-1.602, 1.133, -4.006], [-1.602, 6.798, -2.403], [-3.205, 3.399, -2.403], [1.602, 2.266, -2.403], [-3.205, 7.931, -2.403], [-1.602, 2.266, -2.403], [0.0, 3.399, -2.403], [-3.205, 4.532, -0.801], [-1.602, 5.665, -0.801], [0.0, 0.0, -0.801], [-4.807, 5.665, -0.801], [0.0, 4.532, -0.801], [-1.602, 1.133, -0.801], [-1.602, 6.798, 0.801], [-3.205, 3.399, 0.801], [1.602, 2.266, 0.801], [-3.205, 7.931, 0.801], [-1.602, 2.266, 0.801], [0.0, 3.399, 0.801], [-3.205, 4.532, 2.403], [-1.602, 5.665, 2.403], [0.0, 0.0, 2.403], [-4.807, 5.665, 2.403], [0.0, 4.532, 2.403], [-1.602, 1.133, 2.403], [-1.602, 6.798, 4.006], [-3.205, 3.399, 4.006], [1.602, 2.266, 4.006], [-3.205, 7.931, 4.006], [-1.602, 2.266, 4.006], [0.0, 3.399, 4.006], [-3.206, 4.534, 5.614], [-1.603, 5.666, 5.612], [0.005, 0.004, 5.611], [-4.805, 5.672, 5.609], [-0.012, 4.521, 5.619], [-1.613, 1.12, 5.609], [1.622, 2.293, 7.204], [-0.026, 3.351, 7.21], [-3.194, 7.944, 7.216], [-1.602, 6.814, 7.214], [-3.204, 3.385, 7.213], [-1.635, 2.227, 7.228], [-6.374, 4.576, 8.781], [-4.788, 5.717, 8.797], [-3.22, 4.545, 8.766], [1.572, 5.594, 8.817], [-1.604, 5.682, 8.818], [-0.04, 4.409, 8.819], [-3.112, 8.302, 10.545], [-0.139, 3.347, 10.563], [-3.179, 3.542, 10.506], [0.059, 5.767, 10.844], [-3.268, 5.909, 10.852], [-0.003, 1.317, 11.998], [1.594, 3.596, 12.28], [-1.514, 7.682, 12.47], [-1.711, 4.088, 12.502], [0.614, 5.884, 13.614], [-3.845, 5.83, 13.624], [-3.034, 8.831, 14.453], [-0.19, 2.862, 14.441], [-3.222, 3.586, 15.303], [-1.604, 5.848, 15.316], [1.616, 5.269, 16.237], [-4.842, 6.454, 16.225], [-0.788, 3.611, 17.053], [-2.476, 8.039, 17.058], [-0.051, 6.489, 17.881], [-3.217, 5.19, 17.855], [0.032, 1.33, 18.771], [1.57, 3.65, 18.828], [-1.63, 7.714, 19.709], [-1.526, 4.285, 19.672]]}, "structure_relaxed_in_r2scan": {"lattice_angstrom": [[3.205, 4.532, 0.0], [-6.409, 4.532, 0.0], [-0.181, 2.706, 34.377]], "species": ["Au", "Au", "Ta", "Ta", "Ta", "Ta", "Ta", "Ta", "Au", "P", "P", "B", "B", "B", "P", "P", "P", "B", "P", "B", "B", "P", "P", "B", "B", "P", "B", "P", "B", "P", "B", "P", "B", "P", "B", "P", "B", "P", "B", "P", "B", "P", "B", "P", "B", "P", "B", "P", "B", "P", "B", "P", "B", "P", "B", "P", "B", "P", "B", "P", "B", "P", "B", "P", "B", "P", "B", "P", "B", "P", "B", "P", "B", "P", "P", "B", "P", "B", "B", "P", "B", "P", "P", "B", "P", "P", "P", "Ta", "Ta", "Ta", "Ta", "Ta", "Ta", "Au", "Au", "Ta", "Ta", "Ta", "Ta", "Ta", "Ta", "Au", "Au", "Ta", "Ta", "Ta", "Ta", "Ta", "Ta"], "cartesian_positions_angstrom": [[-3.828, 3.236, -13.933], [1.054, 3.122, -13.81], [-6.109, 4.657, -13.108], [-3.108, 6.032, -12.676], [0.266, 5.546, -12.312], [-1.349, 3.245, -12.287], [-4.252, 3.366, -11.183], [1.98, 3.685, -10.942], [-5.315, 5.713, -10.7], [-1.722, 5.497, -10.586], [-1.307, 1.55, -10.452], [-0.259, 4.289, -10.439], [-1.626, 6.698, -8.844], [1.565, 2.311, -8.8], [-3.182, 7.88, -8.803], [-3.221, 3.354, -8.829], [-0.004, 3.459, -8.712], [-1.586, 2.315, -8.706], [-4.814, 5.674, -7.245], [-3.241, 4.522, -7.229], [-6.392, 4.53, -7.22], [-1.62, 5.635, -7.215], [-1.583, 1.135, -7.18], [0.008, 4.58, -7.16], [-1.614, 6.794, -5.617], [-3.215, 3.396, -5.616], [1.603, 2.262, -5.618], [-3.203, 7.932, -5.614], [-1.596, 2.272, -5.596], [0.006, 3.404, -5.596], [-3.205, 4.532, -4.006], [-1.602, 5.665, -4.006], [0.0, 0.0, -4.006], [-4.807, 5.665, -4.006], [0.0, 4.532, -4.006], [-1.602, 1.133, -4.006], [-1.602, 6.798, -2.403], [-3.205, 3.399, -2.403], [1.602, 2.266, -2.403], [-3.205, 7.931, -2.403], [-1.602, 2.266, -2.403], [0.0, 3.399, -2.403], [-3.205, 4.532, -0.801], [-1.602, 5.665, -0.801], [0.0, 0.0, -0.801], [-4.807, 5.665, -0.801], [0.0, 4.532, -0.801], [-1.602, 1.133, -0.801], [-1.602, 6.798, 0.801], [-3.205, 3.399, 0.801], [1.602, 2.266, 0.801], [-3.205, 7.931, 0.801], [-1.602, 2.266, 0.801], [0.0, 3.399, 0.801], [-3.205, 4.532, 2.403], [-1.602, 5.665, 2.403], [0.0, 0.0, 2.403], [-4.807, 5.665, 2.403], [0.0, 4.532, 2.403], [-1.602, 1.133, 2.403], [-1.602, 6.798, 4.006], [-3.205, 3.399, 4.006], [1.602, 2.266, 4.006], [-3.205, 7.931, 4.006], [-1.602, 2.266, 4.006], [0.0, 3.399, 4.006], [-3.205, 4.533, 5.613], [-1.602, 5.667, 5.613], [0.007, 0.007, 5.604], [-4.802, 5.676, 5.603], [-0.01, 4.527, 5.614], [-1.608, 1.125, 5.608], [1.626, 2.301, 7.186], [-0.014, 3.368, 7.205], [-3.185, 7.95, 7.205], [-1.597, 6.807, 7.215], [-3.201, 3.384, 7.21], [-1.624, 2.239, 7.219], [-6.36, 4.586, 8.771], [-4.778, 5.731, 8.772], [-3.224, 4.543, 8.76], [1.602, 5.625, 8.823], [-1.615, 5.681, 8.823], [-0.039, 4.421, 8.825], [-3.095, 8.286, 10.517], [-0.134, 3.323, 10.544], [-3.174, 3.518, 10.473], [0.067, 5.758, 10.853], [-3.284, 5.91, 10.843], [-0.018, 1.302, 12.041], [1.598, 3.593, 12.266], [-1.515, 7.677, 12.45], [-1.706, 4.049, 12.466], [0.618, 5.874, 13.601], [-3.847, 5.812, 13.593], [-3.03, 8.806, 14.434], [-0.195, 2.875, 14.44], [-3.21, 3.59, 15.298], [-1.612, 5.869, 15.296], [1.681, 5.3, 16.274], [-4.876, 6.449, 16.252], [-0.785, 3.653, 17.064], [-2.442, 8.043, 17.061], [-0.049, 6.488, 17.893], [-3.205, 5.178, 17.829], [-0.011, 1.353, 18.755], [1.571, 3.614, 18.801], [-1.692, 7.677, 19.735], [-1.591, 4.266, 19.697]]}}], "notes_on_the_results": {"notes": ["in cell 1 the two interfaces together are rich in the semiconductor's anions, as the search could choose among a face's endings and add atoms; a real contact with fewer to draw on could have another barrier", "the search could add or remove atoms at the chemical potentials given, as if from a reservoir, and the interface energy includes what that gained; had the two crystals been their only source, with pure elements left over, the same cells would give 1.06 J/m², or less if those elements reacted in turn"]}, "run_times": ["structure search with the learned potential PET-MAD (109 atoms): 740 s on 16 vCPUs (AMD EPYC).", "r²SCAN relaxation in our DFT code (109 atoms): 104 s on 16 vCPUs (Intel Xeon).", "r²SCAN single point in our DFT code (109 atoms): 354 s on 16 vCPUs (AMD EPYC)."]}